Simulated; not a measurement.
{"formula": "LaNbSi", "space_group": "P4/nmm", "property": "magnetic moments under pressure", "method": {"name": "r²SCAN, from cells of slightly less and more volume with the shape and atoms relaxed, at 0 K", "program": "dft", "known_error": "In our tests of r²SCAN on three strongly magnetic metals, the net moment's fall with pressure was within 12% of the measured one in two of them, but three times too small in YFe₂, and in 29 crystals whose d ln m/d ln V was 1 or more, another meta-GGA found no magnetic order in half, and typically differed by a factor of two in the rest."}, "notes": ["The remaining notes are on the crystal's structure and ground state.", "r²SCAN can give a metal moments that are too large, or that the real one lacks, and can choose the wrong order."], "caution": "The crystal's structure or ground state is in some doubt; see the notes after the results.", "values": {"log_moment_slope_with_log_volume": 1.76, "hydrostatic_bulk_modulus_GPa": 66.7}, "structure": {"origin_choice": 2, "cell": {"a": 4.071, "c": 8.47}, "sites": [["La", "2c", 0.25, 0.25, 0.3501], ["Nb", "2a", 0.75, 0.25, 0], ["Si", "2c", 0.25, 0.25, 0.7888]], "relaxed_in": "r²SCAN", "starting_structure": "a calculated one from the Alexandria database"}, "ground_state": {"method": "r²SCAN", "program": "dft", "energy_above_hull_meV_per_atom": 27, "magnetic_order": "ferromagnetic", "kind_of_order_is_decided_in_this_method": false}, "notes_on_the_results": {"notes": ["With 2% less and more volume (steps of 0.02 in ln V), and the shape and atoms relaxed, in the same magnetic order, the pressure changes by +1.41 and −1.25 GPa, which is a bulk modulus of 66.7 GPa. Each 1% of volume changes a by 0.23% and c by 0.55%.", "The integral of the spin density's size, which is 0.22 μB per atom, changes by −3.62% when squeezed and by +3.42% when stretched, so d ln m/d ln V is 1.76. The net moment changes by −0.018 and +0.012 μB per formula unit.", "The remaining notes are on the crystal's structure and ground state.", "The magnetic order is undecided, since a rougher run with opposed spins, which are slight within the atomic spheres, ended near or below parallel spins and wasn't followed up."]}, "run_times": {"this_property": ["r²SCAN relaxation in a fixed cell, 5 runs (6 atoms, 576 k-points, spin-polarised): from 12 s (3 steps) to 21 s (1 step) on 16 vCPUs, summing to 83 s."]}}